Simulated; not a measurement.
{"formula": "LaPS", "space_group": "Pnma", "property": "surface energy and band edges", "of": {"face": "(0 0 1)", "termination": "S, with S at 0.16 Å and La at 0.68 Å beneath it as cut"}, "method": {"name": "r²SCAN on a slab, with HSE06 for the band edges that are marked so", "program": "dft", "known_error": "In our tests on ten faces, ionisation energies were on average 0.4 eV off in HSE06 and 0.8 in r²SCAN, and up to 1.1 and 1.7 too low (MgO), and seven faces' affinities 0.3 and 0.4 eV off on average, and up to 0.9 and 1.2; the surface energy is untested."}, "notes": ["The cut breaks 12.4 La–S (2.95 to 3.01 Å) bonds per nm², for the two new faces together.", "The slab is bare and stoichiometric. A learned potential (PET-OMat) chose its cut and starting positions, from which r²SCAN relaxed it, with its middle held. A reconstruction may have been missed."], "caution": "The crystal's structure or ground state is in some doubt; see the notes after the results.", "values": {"surface_energy_J_per_m2": 0.52, "ionisation_energy_eV": 5.09, "electron_affinity_eV": 4.61, "ionisation_energy_hse06_eV": 5.34, "electron_affinity_hse06_eV": 4.61, "gap_at_face_eV": 0.49, "tensile_surface_stress_averaged_over_directions_N_per_m": 2.3, "outer_atoms_move_out_from_slab_middle_A": {"S": 0.01}}, "structure": {"cell": {"a": 5.737, "b": 5.636, "c": 17.342}, "sites": [["La", "4c", 0.0163, 0.25, 0.1374], ["La", "4c", 0.483, 0.25, 0.8504], ["P", "8d", 0.1879, 0.0497, 0.503], ["S", "4c", 0.0144, 0.25, 0.311], ["S", "4c", 0.4876, 0.25, 0.6801]], "relaxed_in": "r²SCAN", "starting_structure": "a calculated one from the Materials Project", "slab": {"atoms": 48, "thickness_A": 34.7, "surface_cell": {"a": 5.64, "b": 5.74, "gamma": 90.0}}}, "ground_state": {"method": "r²SCAN", "program": "dft", "energy_above_hull_meV_per_atom": 0, "magnetic_order": "none"}, "notes_on_the_results": {"notes": ["The remaining notes are on the crystal's structure and ground state.", "Learned potentials relaxed some other structures of this formula and put them higher, and DFT didn't calculate them, so one may still be lower.", "In r²SCAN, a gap as narrow as this crystal's is often half the real one, or less."]}, "run_times": {"this_property": ["The learned potential PET-OMat, first guess at the structure, which DFT may not use (24 atoms): 21 s on 4 vCPUs (Intel Xeon).", "The learned potential PET-OMat, screening and relaxations of candidate slabs, 3 runs (at most 128 atoms): from 52 s (1 face) to 2.9 min (12 faces) on 16 vCPUs, summing to 5.5 min.", "r²SCAN relaxation in a fixed cell, 7 runs (cell with vacuum): from 27 s (24 atoms, 16 k-points, 6 steps) to 2.6 min (72 atoms, 21 k-points, 5 steps) on 16 vCPUs (AMD EPYC), summing to 8.5 min.", "r²SCAN single point, 5 runs: from 26 s (24 atoms, 9 k-points, cell with vacuum) to 53 s (24 atoms, 25 k-points, cell with vacuum) on 4 vCPUs (AMD EPYC), summing to 3.0 min.", "r²SCAN single point, 8 runs: from 15 s (24 atoms, 70 k-points) to 3.6 min (72 atoms, 40 k-points, cell with vacuum) on 16 vCPUs (AMD EPYC), summing to 8.1 min.", "r²SCAN single point with band energies, 3 runs (cell with vacuum): from 85 s (72 atoms, 10 k-points, bands at 13 k-points) to 5.4 min (72 atoms, 40 k-points, bands at 18 k-points) on 16 vCPUs (AMD EPYC), summing to 8.7 min.", "r²SCAN single point with band energies (24 atoms, 36 k-points, bands at 1 k-point): 28 s on 4 vCPUs (AMD EPYC).", "HSE06 single point with band energies (24 atoms, 18 k-points, bands at 5 k-points): 21 s on 32 vCPUs (AMD EPYC).", "HSE06 single point, 3 runs (cell with vacuum): from 6.7 min (24 atoms, 9 k-points) to 1.7 h (48 atoms, 8 k-points) on 16 vCPUs (AMD EPYC), summing to 2.1 h.", "Together these used 42 vCPU-hours.", "These runs were for 3 cuts of its faces together."]}}